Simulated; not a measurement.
{"formula": "LaP5", "space_group": "P2_1/m", "property": "phonon spectrum", "method": {"name": "harmonic phonons by finite displacements in r²SCAN", "program": "The DFT code for the forces and phonopy 4.13 for the interpolation, with our own scripts for the force constants and sums", "known_error": "In our tests of r²SCAN on insulators without moments, the highest optical frequency at Γ, without any longitudinal shift, was typically 1.3% from the measured one (91 crystals) and the entropy at 298 K 1.2% (62), with nine in ten within about 6 and 4%, but one soft polar mode was 30% too low."}, "notes": ["The force constants are from frozen waves at 8 distinct wavevectors, on a superlattice that is at least 11 Å across.", "The LO–TO splitting is from Born charges and ε∞ found by perturbation theory with r²SCAN.", "The sums over the modes are given whether or not the crystal survives to each temperature, and leave out anharmonicity and thermal expansion.", "An instability between the calculated wavevectors could be missed, as could a weak one to a uniform strain.", "The Debye temperature is that of a Debye spectrum with the same mean frequency, and can lie far from the usual one, which rests on the sound waves.", "The dispersion's lines are in the reciprocal axes of the conventional cell, and run from Γ up to the wave that doubles the primitive cell. A point with * is interpolated, which is least sure for the lowest branches, and can make a real mode imaginary. At ζ = 0 the longitudinal modes have their shift for that direction.", "Wavevectors q are in the reciprocal axes of the conventional cell."], "caution": "The crystal's structure or ground state is in some doubt; see the notes after the results.", "values": {"has_imaginary_modes": false, "highest_frequency_cm-1": 498, "optical_frequencies_at_gamma_cm-1": [34, 58, 67, 70, 80, 86, 86, 86, 91, 100, 106, 110, 112, 114, 116, 120, 125, 138, 138, 143, 154, 159, 175, 182, 183, 190, 199, 202, 207, 211, 214, 214, 219, 228, 239, 243, 247, 248, 251, 273, 278, 280, 285, 304, 313, 378, 383, 405, 405, 408, 412, 419, 423, 430, 436, 440, 444, 449, 451, 457, 457, 458, 458, 462, 467, 468, 469, 496, 498], "frequencies_at_zone_boundary_cm-1": {"q = (0, 0, 1/2)": [19, 38, 42, 46, 64, 66, 69, 70, 70, 79, 87, 89, 99, 102, 114, 114, 115, 120, 126, 127, 138, 145, 147, 150, 164, 172, 181, 187, 196, 197, 203, 203, 212, 214, 218, 218, 232, 235, 243, 246, 248, 250, 275, 277, 282, 282, 309, 309, 381, 381, 405, 405, 408, 411, 420, 422, 433, 434, 442, 443, 449, 451, 456, 457, 458, 459, 467, 467, 467, 468, 496, 497], "q = (0, 1/2, 1/2)": [38, 38, 51, 51, 63, 63, 67, 67, 94, 94, 96, 96, 102, 102, 105, 105, 121, 121, 130, 130, 150, 150, 155, 155, 163, 163, 169, 169, 194, 194, 203, 203, 217, 217, 224, 224, 232, 232, 238, 238, 251, 251, 255, 255, 300, 300, 301, 301, 392, 392, 397, 397, 409, 409, 422, 422, 437, 437, 439, 439, 453, 453, 455, 455, 459, 459, 463, 463, 479, 479, 481, 481], "q = (0, 1/2, 0)": [38, 38, 48, 48, 56, 56, 78, 78, 87, 87, 95, 95, 99, 99, 107, 107, 118, 118, 133, 133, 153, 153, 156, 156, 162, 162, 168, 168, 188, 188, 212, 212, 215, 215, 226, 226, 228, 228, 242, 242, 248, 248, 258, 258, 297, 297, 303, 303, 391, 391, 399, 399, 410, 410, 422, 422, 436, 436, 440, 440, 453, 453, 455, 455, 459, 459, 463, 463, 479, 479, 481, 481], "q = (1/2, 0, 0)": [45, 49, 54, 62, 66, 72, 72, 83, 84, 85, 93, 97, 99, 104, 106, 117, 122, 124, 130, 139, 147, 149, 151, 152, 175, 176, 176, 178, 180, 183, 206, 207, 211, 214, 217, 228, 231, 236, 237, 241, 251, 269, 272, 275, 278, 280, 289, 292, 386, 386, 403, 404, 408, 409, 429, 433, 439, 440, 441, 442, 450, 452, 455, 455, 458, 459, 462, 463, 470, 470, 483, 488], "q = (1/2, 0, 1/2)": [51, 56, 61, 64, 65, 69, 73, 84, 85, 87, 94, 95, 99, 100, 107, 112, 114, 120, 137, 140, 144, 145, 149, 160, 176, 178, 178, 179, 180, 180, 208, 209, 210, 211, 218, 227, 233, 233, 237, 243, 260, 262, 272, 272, 278, 280, 289, 290, 386, 386, 404, 404, 407, 409, 431, 432, 439, 439, 442, 442, 451, 452, 455, 456, 458, 459, 462, 463, 470, 471, 486, 486], "q = (1/2, 1/2, 0)": [54, 54, 58, 58, 71, 71, 81, 81, 89, 89, 97, 97, 104, 104, 116, 116, 129, 129, 146, 146, 148, 148, 151, 151, 171, 171, 177, 177, 187, 187, 196, 196, 214, 214, 221, 221, 235, 235, 237, 237, 257, 257, 263, 263, 284, 284, 290, 290, 396, 396, 398, 398, 412, 412, 426, 426, 440, 440, 441, 441, 454, 454, 455, 455, 461, 461, 463, 463, 470, 470, 473, 473], "q = (1/2, 1/2, 1/2)": [54, 54, 57, 57, 79, 79, 85, 85, 89, 89, 93, 93, 99, 99, 110, 110, 139, 139, 140, 140, 147, 147, 152, 152, 172, 172, 178, 178, 187, 187, 196, 196, 213, 213, 221, 221, 236, 236, 237, 237, 258, 258, 261, 261, 285, 285, 289, 289, 396, 396, 398, 398, 413, 413, 426, 426, 440, 440, 441, 441, 454, 454, 455, 455, 461, 461, 464, 464, 471, 471, 472, 472]}, "dispersion_cm-1": {"(ζ, 0, 0)": {"ζ = 0": [0, 0, 0, 34, 58, 67, 70, 81, 86, 86, 86, 91, 100, 106, 110, 112, 116, 117, 120, 126, 138, 138, 143, 154, 159, 180, 182, 183, 190, 199, 203, 207, 211, 214, 214, 219, 228, 239, 243, 247, 248, 251, 278, 279, 280, 285, 304, 313, 378, 383, 405, 405, 408, 412, 419, 423, 430, 436, 440, 444, 449, 451, 457, 457, 458, 458, 466, 467, 468, 469, 496, 498], "ζ = 1/4*": [36, 40, 46, 48, 56, 75, 79, 80, 86, 91, 92, 94, 98, 101, 104, 108, 114, 122, 123, 134, 142, 144, 145, 150, 168, 178, 179, 184, 186, 192, 203, 210, 213, 215, 219, 221, 227, 234, 236, 243, 259, 262, 269, 276, 278, 281, 296, 306, 382, 385, 404, 405, 408, 410, 425, 427, 434, 437, 441, 443, 449, 451, 457, 457, 458, 458, 464, 465, 468, 470, 490, 493], "ζ = 1/2": [45, 49, 54, 62, 66, 72, 72, 83, 84, 85, 93, 97, 99, 104, 106, 117, 122, 124, 130, 139, 147, 149, 151, 152, 175, 176, 176, 178, 180, 183, 206, 207, 211, 214, 217, 228, 231, 236, 237, 241, 251, 269, 272, 275, 278, 280, 289, 292, 386, 386, 403, 404, 408, 409, 429, 433, 439, 440, 441, 442, 450, 452, 455, 455, 458, 459, 462, 463, 470, 470, 483, 488]}, "(0, ζ, 0)": {"ζ = 0": [0, 0, 0, 34, 58, 67, 71, 80, 86, 86, 88, 91, 100, 106, 110, 112, 114, 116, 120, 125, 138, 138, 144, 154, 159, 175, 182, 184, 190, 199, 202, 208, 213, 214, 219, 227, 228, 240, 243, 247, 248, 251, 273, 278, 280, 285, 304, 313, 378, 383, 405, 408, 409, 412, 419, 423, 430, 436, 440, 444, 450, 451, 457, 457, 458, 458, 462, 467, 468, 469, 496, 498], "ζ = 1/4*": [19, 28, 39, 50, 57, 60, 72, 76, 81, 88, 91, 98, 100, 105, 107, 113, 113, 121, 125, 126, 138, 142, 153, 154, 160, 174, 176, 178, 189, 192, 207, 210, 210, 221, 224, 226, 227, 234, 241, 244, 246, 253, 263, 267, 290, 292, 302, 311, 382, 388, 401, 406, 408, 411, 420, 423, 432, 437, 439, 443, 451, 452, 456, 457, 458, 458, 462, 466, 471, 471, 490, 492], "ζ = 1/2": [38, 38, 48, 48, 56, 56, 78, 78, 87, 87, 95, 95, 99, 99, 107, 107, 118, 118, 133, 133, 153, 153, 156, 156, 162, 162, 168, 168, 188, 188, 212, 212, 215, 215, 226, 226, 228, 228, 242, 242, 248, 248, 258, 258, 297, 297, 303, 303, 391, 391, 399, 399, 410, 410, 422, 422, 436, 436, 440, 440, 453, 453, 455, 455, 459, 459, 463, 463, 479, 479, 481, 481]}, "(0, 0, ζ)": {"ζ = 0": [0, 0, 0, 34, 58, 67, 70, 81, 86, 86, 86, 91, 100, 106, 110, 112, 116, 120, 124, 129, 138, 143, 149, 154, 159, 176, 182, 183, 190, 199, 202, 207, 211, 214, 214, 219, 228, 239, 243, 247, 248, 251, 273, 278, 280, 285, 304, 313, 378, 383, 405, 405, 408, 412, 419, 423, 430, 436, 440, 444, 449, 451, 457, 457, 458, 458, 465, 467, 468, 469, 496, 498], "ζ = 1/4*": [14, 23, 30, 40, 59, 63, 68, 77, 81, 86, 88, 94, 96, 104, 107, 110, 120, 122, 124, 128, 140, 141, 148, 152, 161, 174, 181, 185, 192, 200, 200, 206, 211, 214, 215, 219, 229, 238, 243, 247, 248, 250, 274, 278, 280, 284, 305, 312, 379, 382, 405, 405, 408, 411, 419, 423, 431, 435, 441, 444, 449, 451, 456, 457, 458, 459, 466, 467, 468, 468, 496, 498], "ζ = 1/2": [19, 38, 42, 46, 64, 66, 69, 70, 70, 79, 87, 89, 99, 102, 114, 114, 115, 120, 126, 127, 138, 145, 147, 150, 164, 172, 181, 187, 196, 197, 203, 203, 212, 214, 218, 218, 232, 235, 243, 246, 248, 250, 275, 277, 282, 282, 309, 309, 381, 381, 405, 405, 408, 411, 420, 422, 433, 434, 442, 443, 449, 451, 456, 457, 458, 459, 467, 467, 467, 468, 496, 497]}}, "density_of_states": {"bin_width_cm-1": 25, "percent_of_modes": [0, 3, 6, 8, 7, 6, 5, 6, 7, 7, 5, 5, 1, 0, 0, 3, 6, 7, 13, 3]}, "mean_frequency_cm-1": 256, "mean_frequency_by_element_cm-1": {"La": 104, "P": 287}, "debye_temperature_of_the_mean_frequency_K": 492, "widest_gap_cm-1": 65, "branch_groups": [{"branches": 48, "range_cm-1": [0, 313], "kinetic_energy_percent": {"P": 75, "La": 25}}, {"branches": 24, "range_cm-1": [378, 498], "kinetic_energy_percent": {"P": 100}}], "zero_point_energy_meV_per_atom": 47.7, "vibrational_free_energy_meV_per_atom": {"50 K": 47, "100 K": 44, "200 K": 30, "298 K": 7, "600 K": -104, "1000 K": -309}, "vibrational_entropy_J_per_K_mol_atoms": {"50 K": 2.8, "100 K": 8.4, "200 K": 18.7, "298 K": 26.7, "600 K": 42.7, "1000 K": 55.1}, "isochoric_heat_capacity_J_per_K_mol_atoms": {"50 K": 5.2, "100 K": 11.2, "200 K": 18.4, "298 K": 21.4, "600 K": 24.0, "1000 K": 24.6}, "isochoric_specific_heat_at_298_K_J_per_g_K": 0.437, "mean_on_site_force_constant_N_per_m": {"La": 112, "P": 185}, "rms_displacement_along_one_axis_at_298_K_Å": {"La": 0.102, "P": 0.103}, "rms_displacement_along_one_axis_at_0_K_Å": {"La": 0.039, "P": 0.052}, "rms_displacement_by_axis_at_298_K_Å": {"La": {"a": 0.087, "b": 0.089, "c": 0.119}, "P": {"a": 0.1, "b": 0.094, "c": 0.109}}}, "structure": {"cell": {"a": 5.575, "b": 9.707, "c": 10.023, "beta": 104.26}, "sites": [["La", "2e", 0.1183, 0.25, 0.473], ["La", "2e", 0.1465, 0.25, 0.9951], ["P", "2e", 0.5623, 0.25, 0.344], ["P", "2e", 0.588, 0.25, 0.8557], ["P", "4f", 0.0848, 0.5337, 0.842], ["P", "4f", 0.1293, 0.5409, 0.361], ["P", "4f", 0.444, 0.5846, 0.8089], ["P", "4f", 0.4719, 0.5933, 0.3095]], "relaxed_in": "r²SCAN", "starting_structure": "a calculated one from the Materials Project"}, "ground_state": {"method": "r²SCAN", "program": "dft", "energy_above_hull_meV_per_atom": 0, "magnetic_order": "none"}, "notes_on_the_results": {"notes": ["The optical frequencies at Γ are without the shift of the longitudinal modes, which takes none above the highest.", "The zone's boundary is listed only where a wave doubles the cell. The softest mode there has 58% of its kinetic energy on La and 42% on P.", "The remaining notes are on the crystal's structure and ground state.", "In r²SCAN, a gap as narrow as this crystal's is often half the real one, or less."]}, "run_times": {"this_property": ["r²SCAN single point, 173 runs: from 21 s (24 atoms, 128 k-points) to 90 s (48 atoms, 64 k-points) on 16 vCPUs (AMD EPYC), summing to 2.9 h.", "r²SCAN DFPT permittivity and Born charges with their ground state (24 atoms, 72 k-points, further k-points of its own for the field's response): 3.7 min on 16 vCPUs (AMD EPYC).", "phonopy, phonon spectrum and thermal properties from given force constants (24 atoms): 7 s on 4 vCPUs (Intel Xeon).", "phonopy, phonon density of states from given force constants (24 atoms): 3 s on 4 vCPUs (Intel Xeon).", "phonopy, phonon dispersion from given force constants (24 atoms): 2 s on 4 vCPUs (Intel Xeon).", "Together these used 48 vCPU-hours."]}}